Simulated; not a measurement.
{"formula": "Ta6RhPt", "space_group": "Pm-3", "property": "electric field gradients and quadrupole couplings", "method": {"name": "r²SCAN", "program": "dft", "known_error": "In our tests on 74 crystals, 83 quadrupole couplings of various elements lay typically 10% from the measured ones, and within 25% four times in five, though small ones can be far off."}, "notes": ["The gradients are for atoms at rest. Vzz is the tensor's principal value of largest size. A coupling is the size of eQVzz/h, for the isotope's tabulated quadrupole moment Q (Stone, IAEA, INDC(NDS)-0833, 2021).", "Spin–orbit coupling is left out, which can move the gradients at and beside Ta and Pt. In our tests it moved some heavy elements' by next to nothing, and Bi's in Bi₂Se₃ by over half."], "values": {"sites": {"Ta": {"Vzz_1e21_V_per_m2": 14.7, "asymmetry": 0.3, "Vzz_axis": "along ⟨100⟩ (towards a neighbouring Ta)", "isotope": "181Ta", "quadrupole_coupling_size_MHz": 1130, "highest_NQR_line_MHz": 240}, "Rh": {"Vzz_1e21_V_per_m2": 0.0}, "Pt": {"Vzz_1e21_V_per_m2": 0.0}}}, "structure": {"cell": {"a": 5.15}, "sites": [["Ta", "6f", 0.2493, 0, 0.5], ["Rh", "1a", 0, 0, 0], ["Pt", "1b", 0.5, 0.5, 0.5]], "relaxed_in": "r²SCAN", "starting_structure": "a calculated one from the Open Quantum Materials Database"}, "ground_state": {"method": "r²SCAN", "program": "dft", "energy_above_hull_meV_per_atom": 0, "magnetic_order": "none"}, "notes_on_the_results": {"notes": ["By Löwdin's projections, Ta's d orbitals hold 4.10 electrons, and dxy + dx²−y² − (dxz + dyz)/2 − dz² is −0.37, with z along the axis of Vzz. These counts move charge from anions to cations, so they compare only between sites with like neighbours, and to about 0.03 electron. A positive imbalance makes Vzz more positive, but uneven p orbitals, which aren't counted, often outweigh it."]}, "run_times": {"this_property": ["r²SCAN single point with electric field gradients (8 atoms, 2,662 k-points): 13 s on 16 vCPUs (AMD EPYC).", "r²SCAN single point with electric field gradients (8 atoms, 1,372 k-points): 16 s on 4 vCPUs (AMD EPYC).", "r²SCAN single point (8 atoms, 686 k-points): 13 s on 4 vCPUs (AMD EPYC).", "Together these used 5.4 vCPU-minutes."]}}